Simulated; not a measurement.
{"formula": "NaPdPS4", "space_group": "I4/mcm", "property": "dielectric response", "method": {"name": "r²SCAN perturbation theory, at 0 K", "program": "dft", "known_error": "In our tests against measurements, in r²SCAN, electronic permittivities over 5, in transition metals' compounds, were typically 16% too high (12 crystals), and static ones under 20 in those compounds were 13% off (10, mostly measured at room temperature)."}, "notes": ["In our tests on crystals that have gaps under 1.5 eV and no Pb or Bi, the electronic permittivity was up to 40% off.", "The indices and the reflectance, at normal incidence, hold well below the gap and above the vibrations, and the polarisability is by Clausius and Mossotti's relation. A single permittivity is a mean over directions, and the single index and the reflectance follow from the mean electronic permittivity. The principal indices are listed lowest first, and the birefringence is their spread.", "Tensors have x along a and y in the plane of a and b, and a Born tensor is that of the atom at its site's listed position, with a row for each direction of the field.", "The listed frequencies are harmonic, at Γ and transverse, with each degenerate set given once. Stability away from Γ wasn't calculated.", "The remaining notes are on the crystal's structure and ground state.", "The gap in r²SCAN is typically 20 to 30% too narrow, by our tests."], "caution": "Some of these results are doubtful; see the notes after them.", "values": {"static_permittivity": 8.07, "electronic_permittivity": 5.18, "ionic_permittivity": 2.88, "refractive_index": 2.28, "principal_refractive_indices": [1.962, 1.962, 2.802], "birefringence": 0.841, "reflectance_below_the_gap": 0.152, "electronic_polarisability_Å3_per_formula_unit": 23.2, "static_permittivity_tensor": [[6.28, 0, 0], [0, 6.28, 0], [0, 0, 11.6]], "electronic_permittivity_tensor": [[3.85, 0, 0], [0, 3.85, 0], [0, 0, 7.85]], "born_charges_e": [{"site": "Na", "mean": 1.28, "tensor": [[1.44, 0, 0], [0, 1.44, 0], [0, 0, 0.96]]}, {"site": "Pd", "mean": 0.43, "tensor": [[-0.14, -0.04, 0], [-0.04, -0.14, 0], [0, 0, 1.58]]}, {"site": "P", "mean": 2.76, "tensor": [[1.42, 0, 0], [0, 1.42, 0], [0, 0, 5.44]]}, {"site": "S", "mean": -1.12, "tensor": [[-0.68, -0.08, -0.04], [-0.08, -0.68, -0.04], [-0.23, -0.23, -2.0]]}], "infrared_active_frequencies_cm-1": [66, 78, 103, 152, 239, 270, 289, 313, 537, 581], "permittivity_that_each_adds": [0.06, 0.22, 1.1, 0.31, 0.08, 0.48, 0.3, 0.02, 0.06, 0.26], "other_optical_frequencies_cm-1": [64, 83, 100, 118, 122, 140, 155, 167, 201, 206, 298, 301, 336, 348, 413, 415, 543, 583], "highest_polar_longitudinal_frequency_cm-1": 612}, "structure": {"cell": {"a": 7.35, "c": 12.362}, "sites": [["Na", "4a", 0, 0, 0.25], ["Pd", "4d", 0, 0.5, 0], ["P", "4b", 0, 0.5, 0.25], ["S", "16l", 0.1497, 0.6497, 0.1415]], "relaxed_in": "r²SCAN", "starting_structure": "a measured one from the Crystallography Open Database"}, "ground_state": {"method": "r²SCAN", "program": "dft", "energy_above_hull_meV_per_atom": 0, "magnetic_order": "none"}, "notes_on_the_results": {"notes": ["The k-mesh may be coarse for the vibrations. It wasn't refined further, since a small error in their forces would change the static permittivity by under 4%.", "Of the 2.88 that the ions add to the mean permittivity, 1.10 comes from the vibration at 103 cm⁻¹ (kinetic energy 59% Na and 32% Pd), 0.48 from that at 270 cm⁻¹ (71% S and 24% P) and 0.31 from that at 152 cm⁻¹ (38% S, 33% Na and 20% Pd). The lowest vibration that adds 0.1 or more is at 78 cm⁻¹ (91% Na), and adds 0.22. The polar vibrations' mean frequency, weighted by what each adds and taken over inverse squares, is 131 cm⁻¹. That leaves out those under 78 cm⁻¹, which together add only 0.06.", "The lowest optical vibration's kinetic energy is 79% Na and 21% S, and the highest one's 63% P and 37% S.", "The structure's symmetry forbids piezoelectricity."]}, "run_times": {"this_property": ["r²SCAN DFPT Γ-point phonons, permittivity and Born charges with their ground state (14 atoms, 75 k-points, further k-points of its own for the field's response): 40 s on 16 vCPUs (AMD EPYC)."]}}